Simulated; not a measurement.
{"material": "amorphous Si₈₇Mg₁₃ oxide", "nominal_atomic_percent": {"Mg": 4.53, "O": 65.16, "Si": 30.31}, "how_its_cells_were_made": "The learned potential PET-MAD-S 1.6 cooled 6 melts of about 100 atoms (starting temperature 4300 to 4500 K) at 94 to 99 K/ps, with its pressure corrected to DFT's, to 45% of their starting temperature, and then to 300 K in a few ps. VASP, in r²SCAN+rVV10 without spin, then relaxed each glass's atoms and volume at 0 K. Springs kept the hot anions from pairing. So fast a quench leaves more disorder than a real glass has, and the composition may really crystallise or unmix.", "cells": 6, "density": {"method": "The volume that VASP's r²SCAN+rVV10 gave after the learned potential's quench.", "known_error": "It was 4% from the measured density (root mean square) in 45 oxide glasses and dense films.", "caution": "Some of these results are doubtful; see the notes after them.", "g_per_cm3": 2.27, "notes_on_the_results": {"caution": ["In cell 4, 11% of the volume lies over 2.2 Å from any atom, where another cell of this glass has 4%. Such holes can put the density, the conductivity and the dielectric constants far under a dense film's."]}}, "thermal_conductivity": {"method": "Calculated by the harmonic theory of Allen and Feldman, in r²SCAN+rVV10 without spin, by our plane-wave PAW DFT code. That relaxed each cell's atoms again at its volume, to 0.003 eV/Å, and found its force constants by perturbation theory, at 500 eV and Γ. They were interpolated to 4×4×4 wavevectors, with the long-ranged forces of the Born charges. A mode's diffusivity sums its couplings to the others by the heat flux, and we gave that sum's delta function a Gaussian's standard deviation of 1.5 meV, which is four spacings of the lower half of the modes. The modes have Bose–Einstein statistics, and the structure is frozen at every temperature. Anharmonicity, the long free paths of sound waves, any electrons' heat and a film's interfaces are left out.", "known_error": "It usually reads low, and it failed its check on films. For about 55 bulk oxide glasses at room temperature, it gave a median 0.8 of the measured value, and 0.65 to 1.1 for eight in ten. About a quarter of those were measured as diffusivities, which we multiplied by our own heat capacities. For 19 oxide and nitride films the median was 0.8 too, but that range was 0.5 to 1.6, and it predicted the changes between one laboratory's films no better than assuming none. In–Zn and In–Ga–Zn oxides read 0.45 to 0.75, and no oxide of Hf or Zr could be checked. Other temperatures are nearly unchecked, and the cold values can be much lower still, as Si₃N₄'s was at 100 K.", "numerical_tests": "In tests on three to fourteen oxide cells each, other k-points, a higher cutoff or HSE06 moved the value at 300 K by under 2%. Twice the atoms moved Al₂O₃'s by 2%, and SiO₂'s by −1 ± 8%. VASP's force constants, with our own sum, agreed within 3% in two cells.", "cautions": ["Some of these results are doubtful; see the notes after them."], "at_300_k_w_per_m_k": 0.91, "its_standard_error_over_the_cells": 0.03, "by_cell_at_300_k_w_per_m_k": {"1": 0.965, "2": 0.979, "3": 0.934, "4": 0.882, "5": 0.899, "6": 0.803}, "thermal_diffusivity_at_300_k_mm2_per_s": 0.535, "by_temperature_w_per_m_k": {"100 K": 0.452, "150 K": 0.63, "200 K": 0.754, "250 K": 0.843, "300 K": 0.91, "400 K": 1.0, "500 K": 1.06, "600 K": 1.1}, "notes_on_the_results": {"cautions": ["In cells 2 and 5, some interpolated modes away from Γ are imaginary, and are left out."]}}, "minimum_thermal_conductivity": {"method": "Cahill and Pohl's formula, for comparison, with the speeds of sound from Voigt's averages of VASP's r²SCAN+rVV10 elastic constants. For those a learned potential proposed how the ions follow a strain.", "known_error": "For about 75 oxides and nitrides, the value at 300 K was a median 1.0 times the measured one, and 0.7 to 1.6 for eight in ten. Such cells' Young's moduli average about a fifth under the measured ones, so the speeds are probably a tenth low.", "longitudinal_and_transverse_speeds_km_per_s": [5.7, 3.4], "at_300_k_w_per_m_k": 1.0, "at_high_temperature_w_per_m_k": 1.2}, "thermodynamics": {"method": "Our harmonic sums over the same r²SCAN+rVV10 modes of our DFT code, at constant volume.", "known_error": "They weren't checked against measurements. They leave out anharmonicity, expansion, the glass transition and the configurational entropy.", "heat_capacity_j_per_g_k": {"100 K": 0.268, "150 K": 0.422, "200 K": 0.551, "250 K": 0.66, "300 K": 0.75, "400 K": 0.888, "500 K": 0.981, "600 K": 1.05}, "vibrational_entropy_at_300_k_j_per_k_and_mole_of_atoms": 14.4, "zero_point_energy_mev_per_atom": 102.0}, "vibrations": {"method": "Our sums over the same harmonic r²SCAN+rVV10 modes and Allen–Feldman diffusivities of our DFT code, with the cells pooled. A participation ratio is 1 where all atoms share a mode's energy equally.", "known_error": "They weren't checked against measurements. In four cells of various glasses, VASP's wavenumbers agreed within about 5 cm⁻¹ (root mean square). So small a cell describes the lowest band poorly, and overstates a localised mode's participation ratio.", "columns": ["per cent of the modes", "their mean diffusivity in mm²/s", "per cent of the conductivity at 300 K", "their mean participation ratio at Γ", "per cent of the infrared intensity at Γ, by the Born charges of every cell"], "by_wavenumber_per_cm": {"0 to 100": [6.1, 0.963, 18.0, 0.48, 0.1], "100 to 200": [11.7, 0.778, 27.0, 0.48, 0.6], "200 to 300": [12.1, 0.613, 20.5, 0.47, 1.6], "300 to 400": [13.3, 0.464, 15.3, 0.49, 4.0], "400 to 500": [12.1, 0.347, 9.0, 0.47, 10.8], "500 to 600": [6.0, 0.276, 3.0, 0.37, 4.1], "600 to 700": [5.1, 0.316, 2.4, 0.34, 2.8], "700 to 800": [6.2, 0.306, 2.2, 0.3, 4.3], "800 to 900": [6.4, 0.144, 0.9, 0.2, 6.9], "900 to 1000": [3.7, 0.079, 0.2, 0.09, 14.5], "1000 to 1100": [7.8, 0.165, 0.6, 0.18, 32.2], "1100 to 1200": [7.1, 0.259, 0.7, 0.22, 14.6], "1200 to 1300": [2.2, 0.213, 0.1, 0.09, 3.5]}}, "dielectric_response": {"method": "Perturbation theory in r²SCAN+rVV10 by our DFT code, on a shifted 2×2×2 mesh, with the ions' part from the harmonic modes at Γ. One soft mode can dominate that part in a cell, so these are medians over every cell.", "known_error": "These weren't themselves checked against measurements. In 356 oxide cells both constants were a median 2% above those of a method in VASP, whose static constant erred by about 25% against measured oxides. That one was 1.6 to 1.8 times too high for five of nine films with much La or Zr, and only 0.4 to 0.6 of the four highest measured constants, those of Nb₂O₅, SrTa₂O₆, LaLuO₃ and a bismuth borate.", "electronic_dielectric_constant": 2.22, "static_dielectric_constant": 4.54, "mean_born_charges_e": {"Mg": 1.97, "O": -1.6, "Si": 3.15}}, "run_times": ["r²SCAN+rVV10 relaxation, perturbation theory with a field and Allen–Feldman sums in our DFT code, 6 runs (98 to 101 atoms): 389 to 669 s each on 16 vCPUs (AMD EPYC)."]}